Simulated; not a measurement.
{"material": "amorphous B₅₅Si₄₅ oxide", "nominal_atomic_percent": {"B": 20.18, "O": 63.3, "Si": 16.51}, "how_its_cells_were_made": "The learned potential PET-MAD-S 1.6 cooled 6 melts of about 99 atoms (starting temperature 3800 to 4500 K) at 100 to 120 K/ps, with its pressure corrected to DFT's, to 45% of their starting temperature, and then to 300 K in a few ps. VASP, in r²SCAN+rVV10 without spin, then relaxed each glass's atoms and volume at 0 K. Springs kept the hot anions from pairing. So fast a quench leaves more disorder than a real glass has, and the composition may really crystallise or unmix.", "cell": "Number 4 of 6. One cell's values scatter about the glass's.", "atoms_in_the_cell": {"B": 20, "O": 62, "Si": 16}, "structure": {"method": "A learned potential's quench, last relaxed in r²SCAN+rVV10 by our DFT code.", "cubic_cell_side_angstrom": 11.242, "positions_angstrom": {"B": [[3.37, 2.62, 5.73], [1.05, 0.63, 7.58], [10.74, 4.9, 6.28], [2.96, 9.83, 0.44], [10.16, 5.06, 10.14], [8.79, 9.92, 2.65], [4.06, 0.48, 4.93], [8.41, 4.11, 5.91], [11.08, 2.82, 10.95], [5.04, 8.54, 4.1], [10.41, 1.34, 9.11], [4.56, 7.91, 0.6], [6.4, 7.4, 8.93], [1.83, 10.94, 5.24], [0.11, 6.31, 8.29], [7.26, 3.5, 8.03], [4.15, 3.13, 8.06], [5.48, 3.38, 2.55], [2.91, 0.91, 1.06], [3.68, 2.79, 10.55]], "O": [[0.32, 5.48, 7.21], [4.31, 5.95, 5.89], [7.91, 1.99, 2.49], [1.07, 10.49, 4.2], [7.24, 6.87, 9.86], [6.87, 11.09, 9.46], [6.0, 8.68, 9.05], [7.81, 1.47, 5.04], [11.05, 1.62, 10.3], [5.39, 0.19, 4.94], [1.99, 1.29, 1.97], [4.95, 4.59, 2.17], [9.02, 5.14, 10.9], [0.03, 4.46, 5.12], [11.0, 1.36, 3.21], [1.99, 0.4, 8.54], [10.14, 10.11, 2.68], [6.03, 3.21, 3.79], [0.06, 2.9, 1.04], [8.08, 9.19, 1.74], [3.34, 6.63, 8.24], [7.53, 10.35, 6.11], [6.77, 2.33, 8.56], [10.47, 6.07, 9.3], [7.47, 1.77, 11.13], [0.84, 7.46, 8.32], [4.28, 10.63, 9.67], [4.01, 2.4, 6.91], [5.45, 8.8, 5.39], [1.26, 0.4, 6.25], [3.18, 10.71, 5.16], [7.37, 3.62, 6.66], [2.04, 10.08, 10.67], [3.31, 1.72, 0.05], [5.95, 6.64, 7.88], [8.44, 3.86, 4.55], [4.53, 6.55, 0.47], [4.68, 4.39, 8.04], [3.4, 10.87, 1.21], [1.39, 3.51, 3.17], [9.06, 1.27, 9.06], [8.0, 10.54, 3.59], [6.4, 11.14, 1.41], [2.22, 5.78, 4.23], [4.01, 7.66, 3.89], [9.41, 4.78, 6.55], [3.37, 8.55, 0.62], [9.95, 11.13, 5.13], [5.53, 2.37, 1.62], [11.06, 1.12, 7.93], [3.57, 1.75, 4.7], [5.29, 10.55, 7.37], [3.89, 4.05, 11.04], [10.96, 3.96, 10.19], [7.66, 4.5, 8.84], [5.75, 8.6, 0.61], [6.42, 4.77, 11.22], [5.66, 9.16, 3.07], [3.79, 2.52, 9.21], [2.35, 7.7, 6.05], [2.46, 3.62, 5.64], [2.69, 9.21, 8.16]], "Si": [[6.85, 1.45, 1.35], [1.53, 4.35, 4.52], [7.54, 1.31, 9.58], [7.54, 2.63, 3.96], [5.64, 10.23, 8.9], [2.73, 10.4, 9.24], [10.87, 11.09, 3.78], [6.46, 9.54, 1.72], [4.58, 5.89, 7.49], [7.56, 5.32, 10.22], [8.35, 11.21, 5.02], [3.22, 6.78, 5.01], [5.92, 10.25, 5.94], [4.93, 5.0, 0.59], [0.78, 2.27, 2.34], [2.29, 7.74, 7.67]]}}, "density": {"method": "The volume that VASP's r²SCAN+rVV10 gave after the learned potential's quench.", "known_error": "It was 4% from the measured density (root mean square) in 45 oxide glasses and dense films.", "caution": "Some of these results are doubtful; see the notes after them.", "g_per_cm3": 1.94, "notes_on_the_results": {"caution": ["In this cell, 10% of the volume lies over 2.2 Å from any atom, where another cell of this glass has 2%. Such holes can put the density, the conductivity and the dielectric constants far under a dense film's."]}}, "thermal_conductivity": {"method": "Calculated by the harmonic theory of Allen and Feldman, in r²SCAN+rVV10 without spin, by our plane-wave PAW DFT code. That relaxed the cell's atoms again at its volume, to 0.003 eV/Å, and found its force constants by perturbation theory, at 500 eV and Γ. They were interpolated to 4×4×4 wavevectors, with the long-ranged forces of the Born charges. A mode's diffusivity sums its couplings to the others by the heat flux, and we gave that sum's delta function a Gaussian's standard deviation of 1.9 meV, which is four spacings of the lower half of the modes. The modes have Bose–Einstein statistics, and the structure is frozen at every temperature. Anharmonicity, the long free paths of sound waves, any electrons' heat and a film's interfaces are left out.", "known_error": "It usually reads low, and it failed its check on films. For about 55 bulk oxide glasses at room temperature, it gave a median 0.8 of the measured value, and 0.65 to 1.1 for eight in ten. About a quarter of those were measured as diffusivities, which we multiplied by our own heat capacities. For 19 oxide and nitride films the median was 0.8 too, but that range was 0.5 to 1.6, and it predicted the changes between one laboratory's films no better than assuming none. In–Zn and In–Ga–Zn oxides read 0.45 to 0.75, and no oxide of Hf or Zr could be checked. Other temperatures are nearly unchecked, and the cold values can be much lower still, as Si₃N₄'s was at 100 K.", "cautions": ["Some of these results are doubtful; see the notes after them."], "at_300_k_w_per_m_k": 0.662, "along_x_y_and_z_at_300_k_w_per_m_k": [0.64, 0.668, 0.678], "by_temperature_w_per_m_k": {"100 K": 0.339, "150 K": 0.454, "200 K": 0.54, "250 K": 0.607, "300 K": 0.662, "400 K": 0.745, "500 K": 0.804, "600 K": 0.846}, "notes_on_the_results": {"cautions": ["In this cell, some interpolated modes away from Γ are imaginary, and are left out."]}}, "dielectric_response": {"method": "Perturbation theory in r²SCAN+rVV10 by our DFT code, on a shifted 2×2×2 mesh, with the ions' part from the harmonic modes at Γ. One soft mode can dominate that part in a cell.", "known_error": "These weren't themselves checked against measurements. In 356 oxide cells both constants were a median 2% above those of a method in VASP, whose static constant erred by about 25% against measured oxides. That one was 1.6 to 1.8 times too high for five of nine films with much La or Zr, and only 0.4 to 0.6 of the four highest measured constants, those of Nb₂O₅, SrTa₂O₆, LaLuO₃ and a bismuth borate.", "electronic_dielectric_constant": 2.07, "static_dielectric_constant": 3.4, "mean_born_charges_e": {"B": 2.25, "O": -1.55, "Si": 3.21}}, "run_times": ["r²SCAN+rVV10 relaxation, perturbation theory with a field and Allen–Feldman sums in our DFT code (98 atoms): 593 s on 16 vCPUs (AMD EPYC)."]}